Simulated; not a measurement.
{"series": "exchange with a surface group, as the face changes (reaction: NH₃(g) + H* → NH₂* + H₂(g); crystal: InN; cover of the other sites: none; other atom's group: H; at a surface In atom)", "what_changes": "the face", "about": "These values are gathered from the members' own records, and the series may have further members that aren't given here. A pair of members is compared in the methods that have both. The methods disagree on it if two put it in opposite orders, each by more than any stated margin, and it's otherwise too close to tell if one is within that margin. Signs are counted likewise. A percentage is null where the mean size is within the margin. Agreement between methods doesn't show that they're right.", "quantities": [{"quantity": "the adsorption energy, in eV", "methods_and_checks": ["Plane-wave PAW DFT on slabs in the DFT code, with no zero-point terms. A learned potential proposed the structures, r²SCAN+rVV10 converged them, and any other method is a single point on those. This sort of step hasn't been checked against measurements. Where 17 of our saddles' energies from the gas were set against experiments, mostly for small molecules on silicon and metals, r²SCAN+rVV10 was off by 0.38 eV on average (70% of their mean size), and too low in 16. On the same structures the error was 0.30 eV (55%) in rev-vdW-DF2, 0.28 eV (51%) in RPBE. RPBE has no dispersion term, so can put a state that dispersion binds, as it does a large adsorbed molecule, far too high. The methods' agreement is therefore also counted without it."], "members": [{"member": "(10-10)", "note": "Its own record lists a doubt.", "r²SCAN+rVV10": -1.54, "HSE06-D3(BJ)": -1.53, "rev-vdW-DF2": -1.39, "RPBE": -0.94}, {"member": "(11-20)", "note": "Its own record lists a doubt. Its path starts with one bond already parted, for which no saddle was located. A deeper minimum, in which a bond had already parted, isn't counted. In its lowest product the fragment is on a neighbouring In atom, and the group's own site is bare, so the reaction energy includes any difference between those sites.", "r²SCAN+rVV10": -1.67, "HSE06-D3(BJ)": -1.67, "rev-vdW-DF2": -1.51, "RPBE": -1.01, "ωB97M-V": -1.69}], "agreement": {"margin": 0.03, "all methods but RPBE": {"on_each_member's_sign": {"agree": 2, "disagree": 0}, "on_each_pair's_order": {"agree": 1, "disagree": 0}}, "all methods": {"on_each_member's_sign": {"agree": 2, "disagree": 0}, "on_each_pair's_order": {"agree": 1, "disagree": 0}}, "HSE06-D3(BJ) against r²SCAN+rVV10": {"on_each_member's_sign": {"agree": 2, "disagree": 0}, "on_each_pair's_order": {"agree": 1, "disagree": 0}, "mean_difference": 0.005, "mean_absolute_difference_as_percent_of_the_mean_size": 0.3, "mean_absolute_difference_in_changes_between_members_as_percent_of_their_mean_size": 7.7}, "rev-vdW-DF2 against r²SCAN+rVV10": {"on_each_member's_sign": {"agree": 2, "disagree": 0}, "on_each_pair's_order": {"agree": 1, "disagree": 0}, "mean_difference": 0.155, "mean_absolute_difference_as_percent_of_the_mean_size": 9.7, "mean_absolute_difference_in_changes_between_members_as_percent_of_their_mean_size": 7.7}, "RPBE against r²SCAN+rVV10": {"on_each_member's_sign": {"agree": 2, "disagree": 0}, "on_each_pair's_order": {"agree": 1, "disagree": 0}, "mean_difference": 0.63, "mean_absolute_difference_as_percent_of_the_mean_size": 39.3, "mean_absolute_difference_in_changes_between_members_as_percent_of_their_mean_size": 46.2}}}, {"quantity": "the reaction energy, in eV", "methods_and_checks": ["Plane-wave PAW DFT on slabs in the DFT code, with no zero-point terms. A learned potential proposed the structures, r²SCAN+rVV10 converged them, and any other method is a single point on those. This sort of step hasn't been checked against measurements. Where 17 of our saddles' energies from the gas were set against experiments, mostly for small molecules on silicon and metals, r²SCAN+rVV10 was off by 0.38 eV on average (70% of their mean size), and too low in 16. On the same structures the error was 0.30 eV (55%) in rev-vdW-DF2, 0.28 eV (51%) in RPBE. RPBE has no dispersion term, so can put a state that dispersion binds, as it does a large adsorbed molecule, far too high. The methods' agreement is therefore also counted without it."], "members": [{"member": "(10-10)", "note": "Its own record lists a doubt.", "r²SCAN+rVV10": -0.33, "HSE06-D3(BJ)": -0.14, "rev-vdW-DF2": -0.32, "RPBE": -0.06}, {"member": "(11-20)", "note": "Its own record lists a doubt. A deeper minimum, in which a bond had already parted, isn't counted. In its lowest product the fragment is on a neighbouring In atom, and the group's own site is bare, so the reaction energy includes any difference between those sites.", "r²SCAN+rVV10": -0.08, "HSE06-D3(BJ)": 0.03, "rev-vdW-DF2": -0.1, "RPBE": 0.19, "ωB97M-V": 0.02}], "agreement": {"margin": 0.03, "all methods but RPBE": {"on_each_member's_sign": {"agree": 1, "disagree": 0, "too_close_to_tell": 1}, "on_each_pair's_order": {"agree": 1, "disagree": 0}}, "all methods": {"on_each_member's_sign": {"agree": 1, "disagree": 1}, "on_each_pair's_order": {"agree": 1, "disagree": 0}}, "HSE06-D3(BJ) against r²SCAN+rVV10": {"on_each_member's_sign": {"agree": 1, "disagree": 0, "too_close_to_tell": 1}, "on_each_pair's_order": {"agree": 1, "disagree": 0}, "mean_difference": 0.15, "mean_absolute_difference_as_percent_of_the_mean_size": 73.2, "mean_absolute_difference_in_changes_between_members_as_percent_of_their_mean_size": 32.0}, "rev-vdW-DF2 against r²SCAN+rVV10": {"on_each_member's_sign": {"agree": 2, "disagree": 0}, "on_each_pair's_order": {"agree": 1, "disagree": 0}, "mean_difference": -0.005, "mean_absolute_difference_as_percent_of_the_mean_size": 7.3, "mean_absolute_difference_in_changes_between_members_as_percent_of_their_mean_size": 12.0}, "RPBE against r²SCAN+rVV10": {"on_each_member's_sign": {"agree": 1, "disagree": 1}, "on_each_pair's_order": {"agree": 1, "disagree": 0}, "mean_difference": 0.27, "mean_absolute_difference_as_percent_of_the_mean_size": 131.7, "mean_absolute_difference_in_changes_between_members_as_percent_of_their_mean_size": 0.0}}}]}